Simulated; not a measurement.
{"material": "amorphous SiO₂/largely crystalline HfO₂ with an oxide layer of 75% Li and 25% Ga", "family": "dipole layers between amorphous silica and largely crystalline hafnia", "design": {"dopant": "Li", "codopant": "Ga", "share": 25}, "added_cations_1e14_per_cm2": {"Ga": 1.81, "Li": 5.44}, "method": "Learned potentials made this structure. NEP89 quenched the two films, and PET-MAD relaxed them, and then, with every mass set to 25 u, melted the middle of the stack at 5000 K, held it at 3200 K for 4.5 ps, cooled it to 1400 K in 9 ps and then to 100 K, and relaxed it. r²SCAN at 500 eV (PAW, Γ point, dipole correction) then relaxed it for up to 12 steps, towards 0.12 eV/Å. Atoms tagged 0 stayed where the potentials put them, and those tagged 2 moved as one body. The undoped stacks' and crystalline oxides' values were calculated beforehand in the DFT code, with the same PAW files. A threshold shift is the vacuum step of a blank, which is the same stack with a layer of HfO₂, less this stack's.", "check_against_measurements": "This method missed its check: for six elements, differences between mean shifts were 0.32 V off, where 0.25 was allowed and predicting no change gives 0.44. That supports a large change's direction, and not its size. The other quantities are unchecked. No measured shift was compared for Ga. No measured shift was compared for Li.", "limits": "There is no silicon channel, gate metal or fixed charge, and the layer was put at the interface by hand. The potentials have no explicit long-range electrostatics. PET-MAD's energies favour large dipoles more than r²SCAN's do, so it probably exaggerates differences between layers. The slab's free faces can set its gap. The melt's height is fixed by an assumed volume for each oxide, which the added thickness mostly repeats.", "note": "This is one small glass. Its step scatters from glass to glass by 0.6 to 1.2 V, depending on the layer, so only the mean of many is a prediction. A state's shares are as the DFT code divides it among the atoms, and another division would give other shares.", "zero_of_the_shifts": "The blank only adds HfO₂ to HfO₂, which should shift nothing, yet its vacuum step lies 0.26 ± 0.05 V from that of the stack with no layer, for an unknown cause. So the zero of these shifts is unsure by about that much, and those from the blank were mostly more negative than the measured ones.", "threshold_shift_of_all_cells_V": {"mean": -0.715, "standard_error": 0.075, "cells": 126, "mean_from_the_stack_with_no_layer": -0.449}, "r2SCAN": {"vacuum_step_hafnia_less_silica_eV": 0.822, "slab_gap_eV": 3.45, "highest_filled_state_shares": {"O": 0.96, "Si": 0.0, "Hf": 0.04, "Li": 0.0, "Ga": 0.0}, "lowest_empty_state_shares": {"O": 0.68, "Si": 0.25, "Hf": 0.0, "Li": 0.06, "Ga": 0.01}, "threshold_shift_V": -2.447, "largest_force_left_eV_per_angstrom": 0.132, "dopants": {"Ga": {"effective_coordination_number": 4.14, "oxygen_bond_angstrom": 1.854, "share_of_its_oxygens_on_Si": 0.75, "share_of_its_oxygens_on_Hf": 0.25}, "Li": {"effective_coordination_number": 2.86, "oxygen_bond_angstrom": 1.957, "share_of_its_oxygens_on_Si": 0.65, "share_of_its_oxygens_on_Hf": 0.45}}, "Si_O_Si_bridges": 43, "oxygens_on_one_Si": 11, "O_O_bonds": 0}, "structure_from_the_learned_potentials": {"cell_angstrom": [10.5, 10.5, 28.0], "elements": "O Si O O O O O O O O O O O Si Si Si O O Si Si O O O O Si Si O Si Si O Si O Si O O O O Si O Si Si O O O Si O O O O O Si O O O O O O O Si O Si O Si O O Si Si Si Si O O O O Hf O O O Hf O O O Hf O O Hf O O Hf Hf O O Hf O O O O Hf O O O O Hf Hf O Hf O Hf Hf O Hf O O O Hf O O Hf O O Hf O O O Hf Hf O Hf O O O O Hf Hf O O Hf O O O O O Hf O O O O Li Li Ga Li Li O Li O Ga O O Li", "tags": "10011000111011110011001000001110011011000111110101101001111000011100110012112122211122112221111112212122222121121222112122112111221221122111222111111111111111", "positions_angstrom": [[10.031, 6.807, 12.624], [8.002, 7.991, 6.287], [7.133, 3.147, 7.658], [7.985, 6.447, 9.659], [3.359, 5.813, 11.124], [8.863, 3.274, 5.75], [6.727, 7.056, 5.9], [1.797, 2.548, 8.737], [1.132, 7.015, 10.61], [6.079, 0.966, 14.227], [5.736, 8.786, 14.147], [3.029, 1.208, 6.823], [0.554, 9.327, 12.043], [5.613, 10.122, 15.052], [10.323, 2.891, 12.277], [5.487, 7.192, 14.321], [7.755, 9.486, 5.625], [6.931, 1.698, 5.401], [4.701, 5.409, 11.905], [6.165, 0.837, 11.276], [6.109, 5.636, 8.033], [7.339, 0.576, 7.761], [0.05, 3.197, 10.663], [2.779, 5.827, 8.639], [5.842, 5.8, 6.446], [6.678, 1.872, 8.528], [9.803, 2.257, 8.206], [6.895, 0.259, 6.203], [4.662, 8.948, 9.701], [0.503, 6.125, 15.017], [10.186, 5.573, 13.765], [10.271, 7.116, 8.418], [10.006, 3.238, 6.887], [2.635, 0.445, 11.172], [6.649, 3.252, 13.641], [5.298, 10.439, 6.205], [5.905, 5.211, 10.709], [7.576, 1.743, 13.626], [10.113, 4.796, 7.333], [2.876, 5.554, 7.039], [8.895, 7.682, 9.076], [6.947, 1.804, 10.115], [0.408, 4.204, 13.064], [5.543, 9.994, 10.611], [0.072, 7.848, 11.495], [8.746, 2.637, 12.564], [8.03, 8.326, 7.872], [4.308, 4.123, 12.725], [1.516, 6.285, 6.454], [5.321, 6.605, 12.796], [1.138, 0.307, 11.529], [4.183, 9.732, 8.371], [7.449, 0.594, 12.275], [0.881, 2.665, 6.238], [4.234, 6.1, 6.315], [9.361, 8.443, 10.452], [5.039, 1.76, 11.918], [3.29, 8.204, 10.114], [2.624, 6.725, 10.04], [3.01, 3.944, 6.845], [10.464, 6.344, 6.994], [6.355, 4.455, 5.631], [4.367, 0.51, 7.408], [0.596, 1.473, 12.594], [0.181, 0.674, 10.156], [6.384, 6.239, 9.502], [2.219, 2.569, 7.157], [7.271, 3.165, 6.045], [0.348, 2.156, 9.449], [5.683, 7.692, 9.54], [9.401, 7.14, 5.988], [5.075, 1.674, 8.311], [0.522, 5.001, 18.652], [9.26, 10.056, 22.171], [4.149, 10.231, 18.245], [9.202, 7.706, 17.002], [5.76, 8.593, 20.778], [9.248, 3.956, 18.611], [2.26, 0.816, 20.591], [2.261, 3.341, 20.779], [7.511, 0.85, 22.547], [7.547, 6.417, 17.313], [2.023, 2.656, 17.002], [8.816, 4.834, 14.225], [7.509, 7.474, 21.067], [4.009, 6.101, 22.539], [4.184, 6.79, 15.176], [3.748, 1.406, 16.854], [2.261, 10.058, 22.172], [4.011, 8.909, 22.599], [9.258, 0.81, 20.588], [5.811, 9.101, 18.456], [7.564, 7.725, 18.961], [9.419, 10.485, 17.028], [0.519, 7.715, 18.887], [2.25, 5.313, 16.9], [7.697, 1.151, 17.154], [4.011, 0.85, 22.542], [2.261, 8.591, 20.78], [4.08, 10.363, 15.445], [5.761, 6.067, 20.586], [2.321, 3.984, 18.53], [4.01, 2.226, 21.072], [9.26, 3.336, 20.783], [5.76, 4.81, 22.168], [7.507, 3.66, 22.597], [4.009, 7.477, 21.069], [0.459, 1.206, 17.582], [7.509, 8.908, 22.594], [3.831, 6.642, 17.169], [2.022, 0.106, 16.934], [0.512, 3.657, 22.597], [7.498, 10.22, 18.664], [5.761, 10.059, 22.171], [9.262, 8.588, 20.779], [0.508, 6.098, 22.547], [9.283, 9.054, 18.524], [7.565, 2.454, 18.888], [9.264, 6.06, 20.586], [2.286, 9.204, 18.553], [2.255, 6.065, 20.589], [4.011, 3.66, 22.597], [9.381, 2.551, 17.126], [0.432, 6.426, 17.115], [0.51, 7.471, 21.073], [4.244, 4.977, 18.314], [5.835, 3.64, 18.343], [2.201, 7.93, 16.947], [0.511, 8.907, 22.599], [7.51, 6.101, 22.539], [5.773, 2.024, 17.07], [2.26, 4.809, 22.17], [7.509, 2.223, 21.073], [0.534, 2.559, 19.059], [3.907, 7.806, 18.952], [0.511, 2.222, 21.071], [5.76, 3.343, 20.777], [6.484, 10.014, 16.427], [3.936, 2.536, 18.84], [0.519, 10.196, 18.945], [5.763, 0.817, 20.59], [9.26, 4.808, 22.171], [0.508, 0.848, 22.543], [8.369, 1.639, 15.011], [6.859, 6.534, 14.92], [6.497, 4.574, 16.535], [3.509, 1.954, 10.884], [7.305, 3.745, 11.708], [7.092, 4.699, 14.81], [8.965, 10.341, 11.124], [2.517, 3.943, 15.463], [3.801, 2.577, 15.118], [2.571, 9.274, 15.606], [9.223, 5.208, 16.958], [4.821, 2.575, 13.643], [5.749, 7.492, 17.212], [7.435, 4.974, 18.784], [9.35, 3.291, 15.435]]}, "structure_after_r2SCAN": {"cell_angstrom": [10.5, 10.5, 28.0], "elements": "O Si O O O O O O O O O O O Si Si Si O O Si Si O O O O Si Si O Si Si O Si O Si O O O O Si O Si Si O O O Si O O O O O Si O O O O O O O Si O Si O Si O O Si Si Si Si O O O O Hf O O O Hf O O O Hf O O Hf O O Hf Hf O O Hf O O O O Hf O O O O Hf Hf O Hf O Hf Hf O Hf O O O Hf O O Hf O O Hf O O O Hf Hf O Hf O O O O Hf Hf O O Hf O O O O O Hf O O O O Li Li Ga Li Li O Li O Ga O O Li", "tags": "10011000111011110011001000001110011011000111110101101001111000011100110012112122211122112221111112212122222121121222112122112111221221122111222111111111111111", "positions_angstrom": [[10.173, 6.905, 12.581], [8.002, 7.991, 6.287], [7.133, 3.147, 7.658], [8.016, 6.429, 9.64], [3.25, 5.599, 11.074], [8.863, 3.274, 5.75], [6.727, 7.056, 5.9], [1.797, 2.548, 8.737], [1.192, 7.14, 10.534], [6.397, 1.127, 14.101], [6.126, 8.993, 13.79], [3.029, 1.208, 6.823], [0.593, 9.434, 11.981], [6.019, 10.219, 14.847], [10.582, 2.994, 12.197], [5.615, 7.445, 13.836], [7.755, 9.486, 5.625], [6.931, 1.698, 5.401], [4.674, 5.604, 11.847], [6.256, 0.905, 11.262], [6.109, 5.636, 8.033], [7.339, 0.576, 7.761], [0.158, 3.315, 10.578], [2.779, 5.827, 8.639], [5.842, 5.8, 6.446], [6.678, 1.872, 8.528], [9.803, 2.257, 8.206], [6.895, 0.259, 6.203], [4.732, 8.983, 9.707], [0.901, 6.2, 14.848], [10.467, 5.672, 13.68], [10.271, 7.116, 8.418], [10.006, 3.238, 6.887], [2.736, 0.321, 10.937], [6.954, 3.344, 13.406], [5.298, 10.439, 6.205], [5.87, 5.353, 10.671], [7.86, 1.859, 13.506], [10.113, 4.796, 7.333], [2.876, 5.554, 7.039], [8.895, 7.682, 9.076], [6.98, 1.905, 10.088], [0.661, 4.316, 12.937], [5.6, 10.083, 10.575], [0.142, 7.943, 11.447], [9.026, 2.659, 12.443], [8.03, 8.326, 7.872], [4.656, 4.473, 12.935], [1.516, 6.285, 6.454], [4.928, 7.115, 12.374], [1.268, 0.354, 11.431], [4.183, 9.732, 8.371], [7.619, 0.692, 12.139], [0.881, 2.665, 6.238], [4.234, 6.1, 6.315], [9.386, 8.475, 10.423], [5.104, 1.852, 11.854], [3.46, 8.089, 10.133], [2.66, 6.685, 10.049], [3.01, 3.944, 6.845], [10.464, 6.344, 6.994], [6.355, 4.455, 5.631], [4.367, 0.51, 7.408], [0.948, 1.617, 12.468], [0.205, 0.738, 10.151], [6.404, 6.316, 9.469], [2.219, 2.569, 7.157], [7.271, 3.165, 6.045], [0.356, 2.2, 9.435], [5.838, 7.822, 9.426], [9.401, 7.14, 5.988], [5.075, 1.674, 8.311], [1.05, 5.052, 18.468], [9.769, 10.112, 21.958], [4.66, 10.284, 18.053], [9.691, 7.741, 16.824], [6.269, 8.648, 20.565], [9.779, 3.967, 18.438], [2.769, 0.871, 20.378], [2.77, 3.396, 20.567], [8.02, 0.905, 22.334], [8.076, 6.434, 17.231], [2.496, 2.72, 16.864], [9.105, 4.968, 14.178], [8.018, 7.53, 20.855], [4.518, 6.156, 22.326], [4.505, 7.182, 14.966], [4.21, 1.472, 16.695], [2.77, 10.113, 21.96], [4.52, 8.964, 22.386], [9.767, 0.866, 20.375], [6.318, 9.132, 18.21], [8.058, 7.787, 18.776], [9.902, 10.532, 16.817], [1.007, 7.772, 18.694], [2.764, 5.386, 16.687], [8.172, 1.206, 16.941], [4.52, 0.906, 22.33], [2.77, 8.646, 20.567], [4.503, 10.425, 15.282], [6.27, 6.122, 20.373], [2.844, 4.068, 18.35], [4.519, 2.281, 20.859], [9.769, 3.391, 20.57], [6.269, 4.865, 21.955], [8.016, 3.716, 22.385], [4.518, 7.532, 20.856], [0.941, 1.255, 17.383], [8.018, 8.964, 22.382], [4.344, 6.727, 16.94], [2.517, 0.162, 16.766], [1.02, 3.713, 22.385], [7.976, 10.262, 18.433], [6.27, 10.114, 21.958], [9.771, 8.643, 20.567], [1.016, 6.154, 22.335], [9.779, 9.121, 18.32], [8.06, 2.498, 18.669], [9.773, 6.115, 20.374], [2.786, 9.272, 18.366], [2.764, 6.12, 20.376], [4.52, 3.715, 22.384], [9.873, 2.594, 16.928], [0.943, 6.484, 16.959], [1.019, 7.526, 20.86], [4.753, 5.043, 18.094], [6.318, 3.697, 18.153], [2.673, 7.984, 16.788], [1.02, 8.962, 22.386], [8.019, 6.157, 22.326], [6.258, 2.137, 16.842], [2.769, 4.864, 21.958], [8.018, 2.278, 20.86], [1.002, 2.605, 18.86], [4.439, 7.856, 18.71], [1.02, 2.278, 20.859], [6.269, 3.398, 20.564], [6.941, 10.071, 16.18], [4.45, 2.606, 18.646], [1.008, 10.253, 18.743], [6.272, 0.872, 20.378], [9.769, 4.863, 21.958], [1.017, 0.903, 22.33], [8.7, 1.75, 14.861], [6.923, 6.524, 13.921], [6.926, 4.815, 16.283], [3.623, 1.841, 10.706], [7.541, 3.793, 11.558], [7.298, 4.88, 14.498], [9.083, 10.354, 11.144], [2.871, 3.986, 15.341], [4.15, 2.655, 14.997], [3.076, 9.253, 15.414], [9.733, 5.232, 16.814], [5.117, 2.748, 13.525], [6.31, 7.511, 16.943], [7.933, 4.99, 18.619], [9.598, 3.589, 15.432]]}, "run_times": ["melt and quench of 2 cells with the learned potential PET-MAD, 64 runs (158 atoms): 2,067 to 6,569 s each on 4 vCPUs (AMD EPYC, Intel Xeon).", "r²SCAN relaxation, 126 runs (158 atoms): 96 to 869 s each on 16 vCPUs (AMD EPYC, Intel Xeon).", "HSE06 single point, 4 runs (158 atoms): 362 to 880 s each on 16 vCPUs (AMD EPYC, Intel Xeon)."]}